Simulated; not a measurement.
{"formula": "VC10N2H8F3", "space_group": "I222", "property": "magnetic ordering temperature, exchange couplings and magnons", "method": {"name": "r²SCAN+rVV10 fit to collinear orders' energies, with a classical Monte Carlo", "program": "The DFT code and UppASD 6.0.2", "known_error": "On insulators in our tests, it came within a quarter of the measured ordering temperature for 8 of 17, and was mostly too high."}, "notes": ["The couplings are from the energies of collinear orders, with the relaxed crystal held. 6 runs were made, in cells of up to 48 atoms. The k-meshes have 20 to 24 points.", "The Curie–Weiss temperature is much rougher than an ordering temperature, and can have the wrong sign where couplings compete.", "With the same couplings, quantum spins S would have mean-field and Curie–Weiss temperatures (S + 1)/S times as large as these classical ones.", "The remaining notes are on the crystal's structure and ground state.", "Without a U, the gap in r²SCAN+rVV10 of a compound with moments on an open d shell can be several times too narrow.", "r²SCAN+rVV10 can choose the wrong magnetic order, or give one to a crystal that really has none."], "caution": "Some of these results are doubtful; see the notes after them.", "structure": {"cell": {"a": 3.846, "b": 10.69, "c": 11.283}, "sites": [["N", "4i", 0, 0, 0.1877], ["H", "8k", 0.1985, 0.1888, 0.4164], ["H", "8k", 0.1913, 0.1794, 0.1954], ["V", "2a", 0, 0, 0], ["C", "4i", 0, 0, 0.4348], ["C", "8k", 0.1066, 0.1008, 0.2487], ["C", "8k", 0.1069, 0.1054, 0.3712], ["F", "2b", 0.5, 0, 0], ["F", "4g", 0, 0.1743, 0]], "relaxed_in": "r²SCAN+rVV10", "starting_structure": "a measured one from the Crystallography Open Database"}, "values": {"neel_temperature_K": null}, "ground_state": {"method": "r²SCAN+rVV10", "program": "dft", "energy_above_hull_meV_per_atom": 182, "magnetic_order": "antiferromagnetic"}, "notes_on_the_results": {"notes": ["The fit is too poor for any of the figures below to be given as a value. Such a misfit comes from couplings of more than two spins, from orbitals that are filled differently in different orders, or from longer couplings than could be fitted.", "They are fitted to E = −Σ J e·e over pairs of unit vectors, so a positive J favours parallel spins. There are 2 couplings, out to 8.0 Å, which take in those of longer bonds. Of the couplings, 1 is too small to tell from none, and taken as none. The fit has no separate term for one bond within that reach. The fit misses the energies by 2.0 meV per spin, where those energies span 25 meV per spin. The spins are V 2.0 μB, by the orders' net moments.", "The chief couplings in meV, each with the first atom's number of such neighbours and how their spins lie: V–V −11.7 (2 at 3.85 Å, opposed).", "All of one atom's couplings add up to: V +23.5 meV. In such a sum each counts as positive where it favours this order. In the model, parallel spins lie 23 meV per spin above this order, with the structure held.", "In the model this order is stable against every small turn, so no spiral, canting or other order lies lower.", "In a classical Monte Carlo (UppASD) it orders at 3.1 K, against 91 K in mean field. Its couplings of over a twentieth of the strongest join the spins only into chains. The Monte Carlo's figure then rests on what little holds the order together, and on the shape of the sample that was simulated, so it isn't given as a value. Whether and where the real crystal orders would also depend on quantum fluctuations and on the anisotropy, which is left out. The Curie–Weiss temperature is −91 K.", "Magnons, by UppASD's linear spin-wave theory without anisotropy: their band is 23 meV wide, and long waves travel at 14 km/s in the fastest direction. The long waves' speed in the slowest direction couldn't be settled."]}, "run_times": {"this_property": ["r²SCAN+rVV10 single point, 6 runs (48 atoms, spin-polarised): from 13 s to 21 s (both of those: 24 k-points) on 16 vCPUs (AMD EPYC), summing to 97 s.", "UppASD, classical Heisenberg Monte Carlo temperature scan with the model's ground state and spin waves (2 spins and 2 couplings per cell, supercells of some thousands of spins): 23 s on 16 vCPUs (AMD EPYC).", "Together these used 32 vCPU-minutes."]}}